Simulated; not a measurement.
{"formula": "V2W4Al3C3", "space_group": "C2/c", "property": "orbital make-up of the electronic states", "method": {"name": "r²SCAN, with Löwdin's projections of the states", "program": "our DFT code", "known_error": "In our tests on 61 crystals, our DFT code and VASP agreed within 0.05 eV on a centre and 1 point on a share nine times in ten, but another choice of orbitals often changes a share by 10 to 60% of itself, and typically moves a centre by 0.1 eV, or by 0.3 for an early metal's d and 0.7 for a metal's p."}, "notes": ["Our DFT code projects the states on free atoms' orbitals, made orthogonal by Löwdin's method, and our own script averages over energy, so counts and shares are approximate.", "A shell's centre is the mean energy of the middle 80% of its filled states, over all its element's atoms, and its marks are the means around their 10% and 90% points. Its count includes its share of the bonds, so a formally empty shell has one too.", "Energies are from the Fermi level, and states are counted down to −17 eV. A shell may have gaps between its marks, so its centre is a mean and needn't be a level. Weight in a distant band can pull a mark far out, and the centre too.", "Densities of states are of both spins, and are converged to about 5%, except beside narrow peaks and in dips. Those at the Fermi level are averaged over about 0.1 eV, so beside a steep edge they take in its tail.", "The rest of the states lies in shells that aren't named, such as most elements' outer s, or in no orbital, as between the atoms. Most metals' empty p shells aren't projected on, so their neighbours' counts and shares take in part of that weight.", "These states are calculated without spin–orbit coupling, which would split W 5d."], "values": {"filled_shells": {"V 3d": {"electrons_per_atom": 3.9, "centre_eV": -2.77, "lower_mark_eV": -6.8, "upper_mark_eV": -0.4}, "W 5d": {"electrons_per_atom": 5.0, "centre_eV": -3.95, "lower_mark_eV": -8.6, "upper_mark_eV": -0.8}, "Al 3p": {"electrons_per_atom": 2.3, "centre_eV": -4.08, "lower_mark_eV": -8.0, "upper_mark_eV": -1.9}, "C 2p": {"electrons_per_atom": 3.2, "centre_eV": -5.96, "lower_mark_eV": -7.9, "upper_mark_eV": -3.7}}, "states_at_the_fermi_level_per_eV_per_atom": 0.65, "mean_states_per_eV_per_atom_in_ranges_from_the_fermi_level": {"−1.5 to 0 eV": 0.38, "−0.3 to 0 eV": 0.49, "0 to 0.3 eV": 0.62, "0 to 1.5 eV": 0.72}, "shares_at_the_fermi_level_percent": {"W 5d": 50, "V 3d": 40, "Al 3p": 4, "C 2p": 2, "the rest": 4}, "states_at_the_fermi_level_per_eV_per_atom_of_its_element": {"V 3d": 1.58, "W 5d": 0.98, "Al 3p": 0.11, "C 2p": 0.063}}, "structure": {"cell": {"a": 8.885, "b": 5.131, "c": 13.747, "beta": 102.44}, "sites": [["V", "8f", 0.0549, 0.0835, 0.9138], ["W", "8f", 0.1132, 0.4169, 0.0898], ["W", "8f", 0.2201, 0.4163, 0.4102], ["Al", "4e", 0, 0.5894, 0.25], ["Al", "8f", 0.1636, 0.0805, 0.2497], ["C", "4c", 0.25, 0.25, 0], ["C", "8f", 0.0806, 0.242, 0.5]], "relaxed_in": "r²SCAN", "starting_structure": "a calculated one from the Open Quantum Materials Database"}, "ground_state": {"method": "r²SCAN", "program": "our DFT code", "energy_above_hull_meV_per_atom": 102, "magnetic_order": "none"}, "notes_on_the_results": {"notes": ["Within 1.5 eV of the Fermi level the density of states, per eV and atom and averaged over about 0.1 eV, is highest (0.98) at +1.30 eV. Within 1.5 eV of the Fermi level it is lowest (0.28) at the lower end of that range."]}, "run_times": {"this_property": ["Our DFT code, r²SCAN single point with density of states (24 atoms, 192 k-points, 1,125-point k-mesh for the density of states): 2.5 min on 16 vCPUs (Intel Xeon)."]}}